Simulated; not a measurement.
{"formula": "MgHgS2", "space_group": "Pna2_1", "property": "electric field gradients and quadrupole couplings", "method": {"name": "r²SCAN", "program": "dft", "known_error": "These runs use's own PAW data, which differ from the ground state's."}, "notes": ["The gradients are for atoms at rest. Vzz is the tensor's principal value of largest size. A coupling is the size of eQVzz/h, for the isotope's tabulated quadrupole moment Q (Stone, IAEA, INDC(NDS)-0833, 2021). A site's number counts its element's sites in the structure's order.", "Spin–orbit coupling is left out, which can move the gradients at and beside Hg. In our tests it moved some heavy elements' by next to nothing, and Bi's in Bi₂Se₃ by over half.", "We haven't compared a gradient at Hg with measurement, so the known error doesn't cover it.", "The remaining notes are on the crystal's structure and ground state.", "The gap in r²SCAN is typically 20 to 30% too narrow, by our tests."], "caution": "Some of these results are doubtful; see the notes after them.", "structure": {"cell": {"a": 7.107, "b": 8.167, "c": 6.687}, "sites": [["Mg", "4a", 0.0837, 0.1247, 0], ["Hg", "4a", 0.0874, 0.624, 0.0017], ["S", "4a", 0.0745, 0.1175, 0.3661], ["S", "4a", 0.0894, 0.6334, 0.3859]], "relaxed_in": "r²SCAN", "starting_structure": "a calculated one from the Alexandria database"}, "values": {"sites": {"Mg": {"Vzz_1e21_V_per_m2": 0.122, "asymmetry": 0.93, "isotope": "25Mg", "quadrupole_coupling_size_MHz": 0.585, "highest_NQR_line_MHz": 0.157}, "Hg": {"Vzz_1e21_V_per_m2": 1.03, "asymmetry": 0.93, "Vzz_axis": "at 43° to its shortest bond (to S)", "isotope": "201Hg", "quadrupole_coupling_size_MHz": 9.67, "highest_NQR_line_MHz": 5.49}, "S1": {"Vzz_1e21_V_per_m2": -6.12, "asymmetry": 0.77, "isotope": "33S", "quadrupole_coupling_size_MHz": 10.3, "highest_NQR_line_MHz": 5.61}, "S2": {"Vzz_1e21_V_per_m2": -6.17, "asymmetry": 0.82, "isotope": "33S", "quadrupole_coupling_size_MHz": 10.3, "highest_NQR_line_MHz": 5.73}}}, "ground_state": {"method": "r²SCAN", "program": "dft", "energy_above_hull_meV_per_atom": 35, "magnetic_order": "none"}, "notes_on_the_results": {"notes": ["Where the asymmetry is near 1, Vzz's sign and axis say little."]}, "run_times": {"this_property": ["r²SCAN single point with electric field gradients (16 atoms, 96 k-points): 25 s on 4 vCPUs (Intel Xeon)."]}}